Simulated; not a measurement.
{"formula": "Y2Te3", "space_group": "R-3", "property": "electric field gradients and quadrupole couplings", "method": {"name": "r²SCAN+rVV10", "program": "dft", "known_error": "In our tests on 74 crystals, 83 quadrupole couplings of various elements lay typically 10% from the measured ones, and within 25% four times in five, though small ones can be far off."}, "notes": ["The gradients are for atoms at rest. Vzz is the tensor's principal value of largest size. A site's number counts its element's sites in the structure's order.", "Spin–orbit coupling is left out, which can move the gradients at and beside Te. In our tests it moved some heavy elements' by next to nothing, and Bi's in Bi₂Se₃ by over half.", "The remaining notes are on the crystal's structure and ground state.", "The gap in r²SCAN+rVV10 is typically 20 to 30% too narrow, by our tests.", "With spin–orbit coupling a gap in r²SCAN+rVV10 is usually too narrow, so it needn't be nearer the real one than the gap without."], "caution": "The crystal's structure or ground state is in some doubt; see the notes after the results.", "values": {"sites": {"Y1": {"Vzz_1e21_V_per_m2": -2.65, "asymmetry": 0.0}, "Y2": {"Vzz_1e21_V_per_m2": -1.14, "asymmetry": 0.0}, "Y3": {"Vzz_1e21_V_per_m2": -0.81, "asymmetry": 0.0}, "Te": {"Vzz_1e21_V_per_m2": -5.66, "asymmetry": 0.46, "Vzz_axis": "at 38° to its shortest bond (to Y)"}}}, "structure": {"cell": {"a": 7.543, "c": 21.632}, "sites": [["Y", "3a", 0, 0, 0], ["Y", "3b", 0, 0, 0.5], ["Y", "6c", 0, 0, 0.1758], ["Te", "18f", 0.0048, 0.3471, 0.7513]], "relaxed_in": "r²SCAN+rVV10", "starting_structure": "a calculated one from the Open Quantum Materials Database"}, "ground_state": {"method": "r²SCAN+rVV10", "program": "dft", "energy_above_hull_meV_per_atom": 24, "magnetic_order": "none"}, "notes_on_the_results": {"notes": ["By Löwdin's projections, Te's p orbital along the axis of Vzz holds 1.58 electrons, and the two across it 1.54 each on average. These counts move charge from anions to cations, so they compare only between sites with like neighbours, and to about 0.03 electron. In our tests an imbalance of under 0.2 electron followed the gradient poorly.", "The remaining notes are on the crystal's structure and ground state.", "The crystal lies 24 meV per atom above another structure of this formula, one from the Materials Project in space group Fddd."]}, "run_times": {"this_property": ["r²SCAN+rVV10 single point with electric field gradients (10 atoms, 100 k-points): 23 s on 4 vCPUs (AMD EPYC).", "r²SCAN+rVV10 single point (10 atoms, 100 k-points): 29 s on 4 vCPUs (AMD EPYC).", "Together these used 3.5 vCPU-minutes."]}}